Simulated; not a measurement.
{"formula": "YV2Si2", "space_group": "I4/mmm", "property": "Bader charges", "method": {"name": "r²SCAN, with Bader's analysis of the density", "program": "our DFT code", "known_error": "In our tests on over 100 crystals, our DFT code's and VASP's mean charges of an element differed by 0.01 e in the median, and by about 0.3 e at most, in perchlorates, where our DFT code's match a calculation with all the electrons."}, "notes": ["A Bader charge is not an oxidation state: in a salt it's usually smaller, and in an alloy it also counts how the atoms share the space.", "Our own script averages the atoms' charges, and gives any maximum of the density on a bond between two like atoms of a non-metal or metalloid to those atoms.", "Electrons between the atoms, as in an electride, count as an atom's unless the density has a maximum there."], "caution": "The crystal's structure or ground state is in some doubt; see the notes after the results.", "values": {"mean_charges_e": {"Y": 1.66, "V": 0.65, "Si": -1.48}, "mean_basin_volumes_Å3": {"Y": 14.7, "V": 12.7, "Si": 21.6}}, "structure": {"cell": {"a": 3.858, "c": 11.189}, "sites": [["Y", "2a", 0, 0, 0], ["V", "4d", 0, 0.5, 0.25], ["Si", "4e", 0, 0, 0.3917]], "relaxed_in": "r²SCAN", "starting_structure": "a calculated one from the Alexandria database"}, "ground_state": {"method": "r²SCAN", "program": "our DFT code", "energy_above_hull_meV_per_atom": 37, "magnetic_order": "antiferromagnetic"}, "notes_on_the_results": {"notes": ["The remaining notes are on the crystal's structure and ground state.", "Only some starts reach its moments, and DFT often gives such a metal moments that the real one lacks, so this one's may not be real."]}, "run_times": {"this_property": ["Our DFT code, r²SCAN single point with Bader charges (5 atoms, 972 k-points, spin-polarised): 36 s on 4 vCPUs (AMD EPYC)."]}}